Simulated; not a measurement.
{"formula": "SrMg", "space_group": "C2/m", "property": "relaxed structure and formation energy", "method": {"name": "r²SCAN", "program": "dft", "known_error": "On alloys and other crystals with few anions or none in our tests, it missed measured formation enthalpies by 0.05 eV per atom and volumes by 1.5% on average. Its competing phases and elements may have used any of our builds. Put on one zero, their energies agreed within 0.13 meV per atom in nine of ten, but about one magnetic run in fifty ended in another state."}, "notes": ["A learned potential took the relaxation's first steps, and DFT finished it. No distortion of lower symmetry was looked for, except any that an order of spins or orbitals brings, so the crystal may be unstable against one.", "The hull is built from a list of measured and predicted phases of these elements, in the same method. Most of those were relaxed by a learned potential and then loosely by DFT, which in a few left the potential's cell as it was.", "The states at the Fermi level are averaged over about 0.1 eV.", "The formation energy is relative to fcc Sr (ferromagnetic in r²SCAN, unlike the real metal; the moments lower that metal by about 8 meV per Sr atom) and hcp Mg."], "structure": {"cell": {"a": 13.232, "b": 3.976, "c": 6.094, "beta": 112.66}, "sites": [["Sr", "4i", 0.1017, 0, 0.3341], ["Mg", "4i", 0.3447, 0, 0.1207]], "relaxed_in": "r²SCAN", "before_relaxation": {"source": "a calculated one from the Materials Project", "space_group": "C2/m", "cell": {"a": 13.205, "b": 3.904, "c": 6.139, "beta": 111.49}, "sites": [["Sr", "4i", 0.1014, 0, 0.3292], ["Mg", "4i", 0.3455, 0, 0.1278]]}}, "values": {"formation_energy_eV_per_atom": -0.018, "energy_above_hull_meV_per_atom": 65, "cohesive_energy_eV_per_atom": 1.77, "band_gap_eV": 0.0, "states_at_fermi_level_per_eV_per_atom": 0.71, "unenhanced_sommerfeld_coefficient_mJ_per_K2_per_mol_of_atoms": 1.67, "density_g_per_cm3": 2.51, "volume_Å3_per_atom": 36.99, "magnetic_order": "none", "dimensions_of_bonding": 3, "is_polar": false, "nearest_neighbours_Å": {"Mg–Mg": 3.09, "Sr–Mg": 3.7}, "neighbours": {"Sr": "7 Mg (4 at 3.70, 2 at 3.72 and 1 at 3.90 Å) and 6 Sr at 3.92 to 4.16 Å", "Mg": "2 Mg at 3.09 Å (80° apart) and 7 Sr (4 at 3.70, 2 at 3.72 and 1 at 3.90 Å)"}, "lowest_mixture_of_other_formulas": [{"formula": "SrMg2", "space_group": "P6_3/mmc", "share_of_atoms": 0.75, "formation_energy_eV_per_atom": -0.111, "structure_is_from": "the Materials Project"}, {"formula": "Sr", "share_of_atoms": 0.25}], "energy_above_that_mixture_meV_per_atom": 65}, "notes_on_the_results": {"notes": ["Another structure of this formula, in space group Pm-3m, lies 28 meV per atom below the crystal. That structure has a formation energy of −0.046 eV per atom and 37.2 Å³ per atom, and is listed with 4 atoms in its primitive cell. On its own mesh of k-points, that structure's gap is zero in r²SCAN.", "No lower state came from starting with parallel or opposed spins."]}, "run_times": {"relaxation_and_ground_state": ["The learned potential PET-MAD, first guess at the structure, which DFT may not use (4 atoms): 9 s on 4 vCPUs (AMD EPYC).", "r²SCAN single point, 8 runs (4 atoms): from 4 s (243 k-points, light settings) to 17 s (243 k-points, spin-polarised, light settings) on 4 vCPUs, summing to 64 s.", "r²SCAN single point, 4 runs (8 atoms, spin-polarised, light settings): from 5 s (120 k-points) to 12 s (144 k-points) on 16 vCPUs (Intel Xeon), summing to 30 s.", "r²SCAN relaxation (4 atoms, 243 k-points, 7 steps): 17 s on 4 vCPUs (Intel Xeon).", "r²SCAN relaxation (4 atoms, 1,536 k-points, 7 steps): 25 s on 16 vCPUs (Intel Xeon).", "r²SCAN single point with band energies (4 atoms, 320 k-points, bands at 414 k-points): 8 s on 16 vCPUs (Intel Xeon).", "Together these used 23 vCPU-minutes."]}}